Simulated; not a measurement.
{"formula": "C21H14O2Se", "space_group": "P1", "property": "Bader charges", "method": {"name": "r²SCAN+rVV10, with Bader's analysis of the density", "program": "our DFT code", "known_error": "In our tests on over 100 crystals, our DFT code's and VASP's mean charges of an element differed by 0.01 e in the median, and by about 0.3 e at most, in perchlorates, where our DFT code's match a calculation with all the electrons."}, "notes": ["Sites are numbered by element in the order of the structure's list, and are given only where an element's atoms differ by 0.05 e or more.", "A Bader charge is not an oxidation state: in a salt it's usually smaller, and in an alloy it also counts how the atoms share the space.", "Our own script averages the atoms' charges, and gives any maximum of the density on a bond between two like atoms of a non-metal or metalloid to those atoms.", "The remaining notes are on the crystal's structure and ground state.", "In a crystal of molecules, the gap in r²SCAN+rVV10 was typically 35 to 45% narrower than by G₀W₀ in our tests."], "values": {"mean_charges_e": {"C": 0.05, "H": 0.07, "O": -1.19, "Se": 0.33}, "charges_of_unlike_sites_e": {"C1": -0.03, "C2": -0.03, "C3": -0.03, "C4": -0.03, "C5": -0.03, "C6": -0.03, "C7": -0.03, "C8": -0.01, "C9": -0.04, "C10": -0.02, "C11": 1.54, "C12": 0.0, "C13": -0.05, "C14": -0.03, "C15": -0.05, "C16": -0.16, "C17": 0.47, "C18": -0.28, "C19": -0.05, "C20": -0.03, "C21": 0.0, "O1": -1.22, "O2": -1.16}, "mean_basin_volumes_Å3": {"C": 10.8, "H": 6.5, "O": 16.0, "Se": 28.2}}, "structure": {"cell": {"a": 5.898, "b": 8.062, "c": 8.424, "alpha": 91.93, "beta": 102.63, "gamma": 95.43}, "sites": [["C", "1a", 0, 0, 0], ["C", "1a", 0.0289, 0.7687, 0.5724], ["C", "1a", 0.0262, 0.5752, 0.3469], ["C", "1a", 0.076, 0.8432, 0.011], ["C", "1a", 0.145, 0.1363, 0.0859], ["C", "1a", 0.2333, 0.712, 0.6575], ["C", "1a", 0.2311, 0.5196, 0.4327], ["C", "1a", 0.2946, 0.8211, 0.1087], ["C", "1a", 0.3383, 0.5904, 0.5867], ["C", "1a", 0.3604, 0.1156, 0.1833], ["C", "1a", 0.373, 0.6563, 0.1135], ["C", "1a", 0.4398, 0.957, 0.199], ["C", "1a", 0.4438, 0.1475, 0.7394], ["C", "1a", 0.5315, 0.0937, 0.6081], ["C", "1a", 0.5627, 0.2785, 0.8459], ["C", "1a", 0.6591, 0.9263, 0.3039], ["C", "1a", 0.7199, 0.7675, 0.3145], ["C", "1a", 0.7405, 0.1726, 0.5832], ["C", "1a", 0.7723, 0.3555, 0.8206], ["C", "1a", 0.8622, 0.3037, 0.6901], ["C", "1a", 0.9273, 0.7045, 0.4135], ["H", "1a", 0.0898, 0.2604, 0.0748], ["H", "1a", 0.3117, 0.7635, 0.7796], ["H", "1a", 0.3084, 0.4216, 0.3786], ["H", "1a", 0.28, 0.0866, 0.7577], ["H", "1a", 0.4719, 0.2225, 0.2477], ["H", "1a", 0.4995, 0.5479, 0.6524], ["H", "1a", 0.4361, -0.0084, 0.5264], ["H", "1a", 0.4913, 0.3221, 0.9458], ["H", "1a", 0.8704, 0.4561, 0.9033], ["H", "1a", 0.8311, 0.0187, 0.9248], ["H", "1a", 0.9469, 0.862, 0.629], ["H", "1a", 0.945, 0.5209, 0.2262], ["H", "1a", 0.9709, 0.7353, 0.9436], ["H", "1a", 1.0262, 0.3648, 0.6727], ["O", "1a", 0.2724, 0.5316, 0.0353], ["O", "1a", 0.5832, 0.6395, 0.2177], ["Se", "1a", 0.8759, 0.1117, 0.4047]], "relaxed_in": "r²SCAN+rVV10", "starting_structure": "a measured one from the Crystallography Open Database"}, "ground_state": {"method": "r²SCAN+rVV10", "program": "our DFT code", "energy_above_hull_meV_per_atom": 212, "magnetic_order": "none"}, "notes_on_the_results": {"notes": ["The basins leave out 3% of the cell, where the density is under 0.001 electrons per bohr³.", "The remaining notes are on the crystal's structure and ground state.", "Its volume ends 7% smaller than in the measured structure from which it began. The calculation leaves out thermal and zero-point expansion."]}, "run_times": {"this_property": ["Our DFT code, r²SCAN+rVV10 single point with Bader charges (38 atoms, 112 k-points): 33 s on 16 vCPUs (AMD EPYC)."]}}